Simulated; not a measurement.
{"material": "amorphous Ga₃₈In₃₇Sn₂₅ oxide", "family": "amorphous oxide semiconductors", "design": {"base": "Sn", "second": "Ga", "second_percent": 38, "third": "In", "third_percent": 37, "fourth": null, "fourth_percent": 0}, "nominal_atomic_percent": {"Ga": 14.48, "In": 14.1, "O": 61.9, "Sn": 9.52}, "method": "The learned potential PET-MAD-S 1.6 cooled 6 melts of about 98 atoms (starting temperature 3300 to 4200 K) at 72 to 93 K/ps, with its pressure corrected to DFT's, to 45% of their starting temperature, and then to 300 K in a few ps. r²SCAN+rVV10 then relaxed each glass's atoms and volume at 0 K. Springs kept the hot anions from pairing. So fast a quench leaves more disorder than a real glass has, and the composition may really crystallise or unmix. VASP then calculated the cells in r²SCAN+rVV10 at one k-point, without spin. A cell counts as relaxed if no force is over 0.15 eV/Å. A learned potential proposes how the ions follow a strain or a field, and directions in which it slides are pinned. That can leave one cell's modulus a fifth too high. The moduli are Voigt's averages, an upper bound. Neighbours are counted within 1.32 times the cation's usual distance to its three nearest anions, and their means are over the cations. The mean bond length averages each kind of bond's median. The formation energy is from the elements' crystals and molecules, whose runs had their own cutoff and k-meshes, with no correction. The electrons' responses are plain r²SCAN's. ε∞ is from our DFT code, by perturbation theory on a 3×3×3 mesh, with the cells as VASP had relaxed them. The ions' part of κ is VASP's, with Born charges from a finite field at one k-point. The spectrum is VASP's, of independent electrons on a 3×3×3 mesh, with the empty bands raised by HSE06's shift. Tauc's line is fitted where α is 30,000 to 200,000 per cm, and no gap is given where it ends well below the cells' lowest transitions. The index is at 633 nm, from our DFT code's ε∞, with that spectrum's dispersion.", "check_against_measurements": {"summary": "Against measurements on dense films and bulk glasses of oxides and oxynitrides, this method's mean error, and its root-mean-square error in a change, were: density 1% low and 5% (45 cases); Young's modulus 18% low and 21% (29 cases); index 1% high and 3% (34 cases); dielectric constant κ 3% low and 37% (76 cases); Tauc gap 13% low and 23% (31 cases, and 1 with no value). Over amorphous materials of all sorts, they were 1% high and 2% for 50 bond lengths, and 1% high and 13% for 53 coordination numbers. No formation energy or thermal conductivity was compared. Those cases had ε∞ from VASP's finite field at one k-point, so the index and κ with our DFT code's ε∞ haven't been compared with measurements.", "properties": {"density": {"bar": "met", "least_change_taken_as_resolved": "12%"}, "Young's modulus": {"bar": "missed, with an error in a change of 21% (23% among films), against a bar of 11% and 64% for predicting no change", "least_change_taken_as_resolved": "26%"}, "refractive index": {"bar": "missed, with an error in a change of 4.1% among films, against a bar of 3.5% and 19% for predicting no change", "least_change_taken_as_resolved": "7%"}, "dielectric constant κ": {"bar": "missed, with an error in a change of 37% (45% among films), against a bar of 15% and 90% for predicting no change", "least_change_taken_as_resolved": "57%"}, "mean bond length": {"bar": "missed, with an error in a change of 2.7% among films, against a bar of 2% and 22% for predicting no change", "least_change_taken_as_resolved": "4%"}, "mean coordination number": {"bar": "missed, with an error in a change of 13% (15% among films), against a bar of 10% and 69% for predicting no change", "least_change_taken_as_resolved": "17%"}}}, "density_g_per_cm3": {"mean": 6.194, "standard_error": 0.026, "cells": 6}, "youngs_modulus_gpa": {"mean": 110.767, "standard_error": 4.739, "cells": 6}, "refractive_index": {"mean": 2.07, "standard_error": 0.005, "cells": 4}, "static_dielectric_constant": {"mean": 14.12, "standard_error": 0.478, "cells": 4}, "mean_coordination": {"mean": 5.263, "standard_error": 0.008, "cells": 6}, "mean_bond_length_angstrom": {"mean": 2.04, "standard_error": 0.002, "cells": 6}, "formation_energy_ev_per_atom": {"mean": -1.853, "standard_error": 0.007, "cells": 6}, "reuss_lower_bound_on_youngs_modulus_gpa": 102.162, "neighbours": {"Ga": {"O": {"number": 4.647, "median_distance_angstrom": 1.9}}, "In": {"O": {"number": 5.542, "median_distance_angstrom": 2.148}}, "O": {"Ga": {"number": 1.085, "median_distance_angstrom": 1.9}, "In": {"number": 1.264, "median_distance_angstrom": 2.148}, "Sn": {"number": 0.89, "median_distance_angstrom": 2.059}}, "Sn": {"O": {"number": 5.786, "median_distance_angstrom": 2.059}}}, "notes_on_the_results": {"remarks": ["HSE06's highest filled and lowest empty levels at Γ, which may be a defect's, lie 2.60, 2.61, 2.51, 2.46 eV apart in the cells. It puts the six levels on each side of the gap 1.13 eV further apart, on average, than r²SCAN does.", "No Tauc gap is given, since the fitted line ends below the cells' lowest transitions.", "The cells' own indices are 2.079, 2.064, 2.060, 2.077, and those cells' mean density is 6.213 g/cm³."]}, "run_times": ["r²SCAN response to a field in our DFT code, 4 runs (97 to 100 atoms): 26 s each on one H100."]}